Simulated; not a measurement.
{"formula": "La3YbO4Se3", "space_group": "Amm2", "property": "a calculation that gave no result", "of": {"calculation": "a calculation of field gradients", "settings": {"element": "La", "spin_orbit": false}}, "method": {"name": "a calculation of field gradients, for the crystal as relaxed in r²SCAN", "program": "dft"}, "notes": ["The remaining notes are on the crystal's structure and ground state.", "r²SCAN binds trivalent Yb too weakly, by about 0.6 eV for each Yb atom beyond its usual error, and divalent YbCl₂ by 0.4, in our tests against measurement. It also puts Yb's filled 4f levels too high, which narrows the gap of a compound of divalent Yb or closes it.", "Beside the open 4f shell of trivalent Ce, Eu or Yb, the gap in r²SCAN usually opens at the 4f levels, and was 4 to 8 times too narrow in our tests on five oxides.", "r²SCAN can choose the wrong magnetic order, or give one to a crystal that really has none."], "structure": {"cell": {"a": 8.438, "b": 4.022, "c": 13.146}, "sites": [["La", "2a", 0, 0, 0], ["La", "4c", 0.242, 0, 0.3143], ["Yb", "2b", 0.5, 0, 0.9744], ["O", "2a", 0, 0, 0.4116], ["O", "2b", 0.5, 0, 0.3877], ["O", "4c", 0.2527, 0, 0.9101], ["Se", "2a", 0, 0, 0.6888], ["Se", "4c", 0.355, 0, 0.6306]], "relaxed_in": "r²SCAN", "starting_structure": "a calculated one from the Open Quantum Materials Database"}, "ground_state": {"method": "r²SCAN", "program": "dft", "energy_above_hull_meV_per_atom": 17, "magnetic_order": "antiferromagnetic"}, "notes_on_the_results": {"notes": ["The electrons settled in another state when they were calculated again."]}, "run_times": {"this_calculation": ["r²SCAN single point with electric field gradients, with its SCF unconverged (22 atoms, 192 k-points, spin-polarised): 23 min on 16 vCPUs (Intel Xeon).", "r²SCAN single point with electric field gradients, 2 runs (22 atoms, 192 k-points, spin-polarised): 6.0 to 18 min each on 16 vCPUs (Intel Xeon).", "Together these used 13 vCPU-hours."]}}